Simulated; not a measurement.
{"formula": "Ba2CuAu3Sb4", "space_group": "P-4m2", "property": "orbital make-up of the electronic states", "method": {"name": "r²SCAN+rVV10, with Löwdin's projections of the states", "program": "our DFT code", "known_error": "In our tests on 61 crystals, our DFT code and VASP agreed within 0.05 eV on a centre and 1 point on a share nine times in ten, but another choice of orbitals often changes a share by 10 to 60% of itself, and typically moves a centre by 0.1 eV, or by 0.3 for an early metal's d and 0.7 for a metal's p."}, "notes": ["Our DFT code projects the states on free atoms' orbitals, made orthogonal by Löwdin's method, and our own script averages over energy, so counts and shares are approximate.", "A shell's centre is the mean energy of the middle 80% of its filled states, over all its element's atoms, and its marks are the means around their 10% and 90% points. Its count includes its share of the bonds, so a formally empty shell has one too.", "Energies are from the Fermi level, and states are counted down to −12 eV, or −17 for Ba 5p, Sb 5s and Sb 5p. A shell may have gaps between its marks, so its centre is a mean and needn't be a level. Weight in a distant band can pull a mark far out, and the centre too.", "Densities of states are of both spins, and are converged to about 5%, except beside narrow peaks and in dips. Those at the Fermi level are averaged over about 0.1 eV, so beside a steep edge they take in its tail.", "The rest of the states lies in shells that aren't named, such as most elements' outer s, or in no orbital, as between the atoms. Most metals' empty p shells aren't projected on, so their neighbours' counts and shares take in part of that weight.", "The empty d shell of Ba is projected on for the shares, and not for the counts.", "The d shell of Ba is wide enough to take in part of the neighbours' states, so its weight at the Fermi level can be too high.", "These states are calculated without spin–orbit coupling, which would split Au 5d, Ba 5p and Sb 5p."], "values": {"filled_shells": {"Ba 5p": {"electrons_per_atom": 6.0, "centre_eV": -13.84, "lower_mark_eV": -14.0, "upper_mark_eV": -13.3}, "Cu 3d": {"electrons_per_atom": 9.8, "centre_eV": -2.75, "lower_mark_eV": -3.3, "upper_mark_eV": -1.9}, "Au 5d": {"electrons_per_atom": 9.7, "centre_eV": -5.04, "lower_mark_eV": -6.0, "upper_mark_eV": -3.3}, "Sb 5s": {"electrons_per_atom": 1.8, "centre_eV": -9.52, "lower_mark_eV": -11.2, "upper_mark_eV": -3.3}, "Sb 5p": {"electrons_per_atom": 3.9, "centre_eV": -3.24, "lower_mark_eV": -6.4, "upper_mark_eV": -0.7}}, "states_at_the_fermi_level_per_eV_per_atom": 0.33, "mean_states_per_eV_per_atom_in_ranges_from_the_fermi_level": {"−1.5 to 0 eV": 0.45, "−0.3 to 0 eV": 0.38, "0 to 0.3 eV": 0.3, "0 to 1.5 eV": 0.23}, "shares_at_the_fermi_level_percent": {"Sb 5p": 59, "Ba 5d": 12, "Au 5d": 12, "Cu 3d": 4, "Sb 5s": 4, "the rest": 9}, "states_at_the_fermi_level_per_eV_per_atom_of_its_element": {"Ba 5d": 0.21, "Cu 3d": 0.14, "Au 5d": 0.13, "Sb 5s": 0.034, "Sb 5p": 0.49}}, "structure": {"cell": {"a": 4.816, "c": 11.097}, "sites": [["Ba", "2g", 0, 0.5, 0.2391], ["Cu", "1a", 0, 0, 0], ["Au", "1b", 0.5, 0.5, 0], ["Au", "2g", 0, 0.5, 0.6341], ["Sb", "1c", 0.5, 0.5, 0.5], ["Sb", "1d", 0, 0, 0.5], ["Sb", "2g", 0, 0.5, 0.8779]], "relaxed_in": "r²SCAN+rVV10", "starting_structure": "a calculated one from the Alexandria database"}, "ground_state": {"method": "r²SCAN+rVV10", "program": "our DFT code", "energy_above_hull_meV_per_atom": 28, "magnetic_order": "none"}, "notes_on_the_results": {"notes": ["Within 1.5 eV of the Fermi level the density of states, per eV and atom and averaged over about 0.1 eV, is highest (0.61) at −1.25 eV. Within 1.5 eV of the Fermi level it is lowest (0.15) at +0.70 eV."]}, "run_times": {"this_property": ["Our DFT code, r²SCAN+rVV10 single point with density of states, 2 runs (10 atoms, 256 k-points, 1,176-point k-mesh for the density of states): 49 to 53 s each on 16 vCPUs (AMD EPYC).", "Of these, the runs added for the analysis of the shells (methods run: r²SCAN+rVV10) used 13 vCPU-minutes.", "Of these, the runs added for the analysis of the Fermi level (methods run: r²SCAN+rVV10) used 14 vCPU-minutes.", "A calculation may also rest on runs that weren't added for it."]}}